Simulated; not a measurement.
{"formula": "Eu3US6", "space_group": "R-3", "property": "magnetic ground state among collinear orders", "method": {"name": "r²SCAN+rVV10", "program": "dft", "known_error": "On compounds of Ce, Yb and the actinides in our tests, it told rightly whether a magnet has a net moment or is an antiferromagnet in 29 of 41, and gave moments to 30 of 43 that have no magnetic order. Its competing phases and elements may have used any of our builds. Put on one zero, their energies agreed within 0.13 meV per atom in nine of ten, but about one magnetic run in fifty ended in another state."}, "notes": ["The moments are spins alone, and a site's is that within a sphere whose radius is about 0.4 of its atom's shortest bond.", "A label such as U1 counts that element's sites, in the structure's order.", "The values with spin–orbit coupling rest on a further run, with no atom moved and the spins started along c. All the others leave it out. A small change in an actinide's spin doesn't show that the coupling matters little.", "The polarisation is averaged over about 0.1 eV.", "r²SCAN can make the volume of a compound of divalent Eu 5% too small.", "A partly filled 5f shell has several states in r²SCAN, and a calculation can end in one that is up to 0.1 eV per atom above the lowest, with another gap and another ranking of the magnetic orders.", "The moments on uranium are the spins alone, without the orbital moment, which opposes the spin and is usually as large or larger. The real moments on uranium, and their order, may be quite different, or they may vanish.", "r²SCAN+rVV10 can give a metal moments that are too large, or that the real one lacks, and can choose the wrong order."], "caution": "Some of these results are doubtful; see the notes after them.", "values": {"magnetic_order": "ferromagnetic", "kind_of_order_is_decided_in_this_method": true, "net_moment_μB_per_formula_unit": 21.0, "magnetisation_T": 0.89, "site_moments_μB": {"Eu": 6.56, "U1": 1.28, "U2": 1.32, "S1": -0.09, "S2": -0.08}, "spin_polarisation_at_fermi_level_percent": 100, "whole_band_gap_of_the_insulating_spin_eV": 2.62, "with_spin_orbit": {"sizes_of_spin_moments_μB": {"Eu": 6.54, "U": 1.19}, "net_spin_moment_μB_per_formula_unit": 20.86}, "without_it_on_the_same_k_points": {"sizes_of_spin_moments_μB": {"Eu": 6.56, "U": 1.3}, "net_spin_moment_μB_per_formula_unit": 21.0}, "list_of_orders": [{"order": "parallel spins", "energy_meV_per_magnetic_atom": 0}, {"order": "spins opposed in all of the U1–U2 pairs at 6.92 Å, none of the Eu–U1 pairs at 4.04 Å and all of the Eu–U2 pairs at 4.17 Å", "energy_meV_per_magnetic_atom": 9.0}, {"order": "spins opposed in all of the U1–U2 pairs at 6.92 Å, all of the Eu–U1 pairs at 4.04 Å and none of the Eu–U2 pairs at 4.17 Å", "energy_meV_per_magnetic_atom": 10.1}, {"order": "Eu opposed to U (spins opposed in none of the U1–U2 pairs at 6.92 Å, all of the Eu–U1 pairs at 4.04 Å and all of the Eu–U2 pairs at 4.17 Å)", "energy_meV_per_magnetic_atom": 19.2}]}, "structure": {"cell": {"a": 11.731, "c": 13.833}, "sites": [["Eu", "18f", 0.0499, 0.2713, 0.201], ["U", "3a", 0, 0, 0], ["U", "3b", 0, 0, 0.5], ["S", "18f", 0.0222, 0.2005, 0.3993], ["S", "18f", 0.0323, 0.1911, 0.8861]], "relaxed_in": "r²SCAN+rVV10", "starting_structure": "a guess, made by putting other elements into another crystal's structure, and relaxing or resizing it with learned potentials"}, "ground_state": {"method": "r²SCAN+rVV10", "program": "dft", "energy_above_hull_meV_per_atom": 38}, "notes_on_the_results": {"notes": ["By their coarse meshes of k-points, the list's energies can be several meV off.", "This is the lowest state found from 13 collinear starts. The list's distances and energies, per Eu or U atom, are from rougher runs with fewer k-points, on the structure relaxed from parallel spins. The list leaves out further states, from +11.2 up.", "It is a half-metal, with its gap in the minority spin. r²SCAN puts europium's filled 4f states too high, which often closes a gap, and then makes its magnetic order and spin polarisation unreliable. In that functional the crystal's electrons nearly fill whole bands, so the real one may well be a semiconductor. r²SCAN puts the filled 5f levels of uranium too high and the empty ones too low, which can close a gap, and then makes its magnetic order and spin polarisation unreliable."]}}